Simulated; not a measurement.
{"formula": "Rh3Bi", "space_group": "Pm-3m", "property": "orbital make-up of the electronic states", "method": {"name": "r²SCAN, with Löwdin's projections of the states", "program": "our DFT code", "known_error": "In our tests on 61 crystals, our DFT code and VASP agreed within 0.05 eV on a centre and 1 point on a share nine times in ten, but another choice of orbitals often changes a share by 10 to 60% of itself, and typically moves a centre by 0.1 eV, or by 0.3 for an early metal's d and 0.7 for a metal's p."}, "notes": ["Our DFT code projects the states on free atoms' orbitals, made orthogonal by Löwdin's method, and our own script averages over energy, so counts and shares are approximate.", "A shell's centre is the mean energy of the middle 80% of its filled states, over all its element's atoms, and its marks are the means around their 10% and 90% points. Its count includes its share of the bonds, so a formally empty shell has one too.", "Energies are from the Fermi level, and states are counted down to −12 eV, or −17 for Bi 6s and Bi 6p. A shell may have gaps between its marks, so its centre is a mean and needn't be a level. Weight in a distant band can pull a mark far out, and the centre too.", "Densities of states are of both spins, and are converged to about 5%, except beside narrow peaks and in dips. Those at the Fermi level are averaged over about 0.1 eV, so beside a steep edge they take in its tail.", "The rest of the states lies in shells that aren't named, such as most elements' outer s, or in no orbital, as between the atoms. Most metals' empty p shells aren't projected on, so their neighbours' counts and shares take in part of that weight.", "These states are calculated without spin–orbit coupling, which would split Bi 6p."], "structure": {"cell": {"a": 4.001}, "sites": [["Rh", "3c", 0, 0.5, 0.5], ["Bi", "1a", 0, 0, 0]], "relaxed_in": "r²SCAN", "starting_structure": "a calculated one from the Alexandria database"}, "values": {"filled_shells": {"Rh 4d": {"electrons_per_atom": 8.3, "centre_eV": -2.28, "lower_mark_eV": -4.5, "upper_mark_eV": -0.6}, "Bi 6s": {"electrons_per_atom": 1.7, "centre_eV": -11.39, "lower_mark_eV": -12.6, "upper_mark_eV": -2.9}, "Bi 6p": {"electrons_per_atom": 2.9, "centre_eV": -4.72, "lower_mark_eV": -6.2, "upper_mark_eV": -2.0}}, "states_at_the_fermi_level_per_eV_per_atom": 0.41, "mean_states_per_eV_per_atom_in_ranges_from_the_fermi_level": {"−1.5 to 0 eV": 1.77, "−0.3 to 0 eV": 0.62, "0 to 0.3 eV": 0.42, "0 to 1.5 eV": 0.51}, "shares_at_the_fermi_level_percent": {"Rh 4d": 85, "Bi 6s": 1, "Bi 6p": 1, "the rest": 12}, "states_at_the_fermi_level_per_eV_per_atom_of_its_element": {"Rh 4d": 0.46, "Bi 6s": 0.022, "Bi 6p": 0.013}}, "ground_state": {"method": "r²SCAN", "program": "our DFT code", "energy_above_hull_meV_per_atom": 89, "magnetic_order": "none"}, "notes_on_the_results": {"notes": ["Within 1.5 eV of the Fermi level the density of states, per eV and atom and averaged over about 0.1 eV, is highest (2.58) at −1.10 eV. It stays above half of that from −1.58 to −0.38 eV, which reaches beyond those 1.5 eV. Within 1.5 eV of the Fermi level it is lowest (0.32) at +1.10 eV."]}, "run_times": {"this_property": ["Our DFT code, r²SCAN single point with density of states (4 atoms, 9×9×9 k-mesh, 16×16×16 k-mesh for the density of states): 8 s on 4 vCPUs (AMD EPYC)."]}}